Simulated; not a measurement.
{"formula": "PbZrV2O8", "space_group": "P-3m1", "property": "Bader charges", "method": {"name": "r²SCAN, with Bader's analysis of the density", "program": "our DFT code", "known_error": "In our tests on over 100 crystals, our DFT code's and VASP's mean charges of an element differed by 0.01 e in the median, and by about 0.3 e at most, in perchlorates, where our DFT code's match a calculation with all the electrons."}, "notes": ["Sites are numbered by element in the order of the structure's list, and are given only where an element's atoms differ by 0.05 e or more.", "A Bader charge is not an oxidation state: in a salt it's usually smaller, and in an alloy it also counts how the atoms share the space.", "Our own script averages the atoms' charges, and gives any maximum of the density on a bond between two like atoms of a non-metal or metalloid to those atoms.", "The values leave out spin–orbit coupling.", "The remaining notes are on the crystal's structure and ground state.", "In our tests on thirteen oxides of pentavalent V, the gap in r²SCAN was from 13% narrower than the measured one to 30% wider, and more often wider."], "structure": {"cell": {"a": 5.638, "c": 6.892}, "sites": [["Pb", "1a", 0, 0, 0], ["Zr", "1b", 0, 0, 0.5], ["V", "2d", "1/3", "2/3", 0.2288], ["O", "2d", "1/3", "2/3", 0.9924], ["O", "6i", 0.1644, 0.8356, 0.3078]], "relaxed_in": "r²SCAN", "starting_structure": "a calculated one from the Alexandria database"}, "values": {"mean_charges_e": {"Pb": 1.56, "Zr": 2.75, "V": 2.28, "O": -1.11}, "charges_of_unlike_sites_e": {"O1": -0.93, "O2": -1.17}, "mean_basin_volumes_Å3": {"Pb": 21.6, "Zr": 10.2, "V": 7.6, "O": 17.2}}, "ground_state": {"method": "r²SCAN", "program": "our DFT code", "energy_above_hull_meV_per_atom": 32, "magnetic_order": "none"}, "notes_on_the_results": {"notes": ["The basins leave out 3% of the cell, where the density is under 0.001 electrons per bohr³."]}, "run_times": {"this_property": ["Our DFT code, r²SCAN single point with Bader charges (12 atoms, 288 k-points): 21 s on 4 vCPUs (Intel Xeon)."]}}